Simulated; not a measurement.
{"formula": "La3AgSnSe7", "space_group": "P6_3", "property": "lattice thermal conductivity", "of": {"temperature_K": 600}, "method": {"name": "the phonons' Boltzmann equation with three-phonon, four-phonon and isotope scattering, and wave-like tunnelling between branches, on forces from r²SCAN+rVV10", "program": "The DFT code, phono3py 4.13 and FourPhonon 1.3, with our own scripts for the force constants", "known_error": "In our test of r²SCAN near 300 K on 7 crystals with such strongly damped phonons, it was typically a factor of 1.4 from the measured value, and mostly too low."}, "notes": ["The crystal is taken as perfectly ordered, and any mixing of its elements on one kind of site, as in a solid solution, would usually lower the conductivity, and greatly if their masses differ widely.", "The conductivity is a mean over directions, for the perfect lattice as it is at 0 K, whether or not that survives to this temperature.", "The force constants were fitted to the forces in 58 randomly displaced supercells, with Born charges found by perturbation theory with r²SCAN.", "The strongest bonds set the cubic forces' share, which says little of a loosely held atom.", "The carriers' medians are weighted by the heat that each mode carries, and that of the free path needn't be the product of the other two. These medians follow whichever modes still carry the heat, so more scattering can raise them.", "Branches are counted from the lowest at each wavevector.", "The phonons' mesh has 275 wavevectors, and a listed mode's share of the heat is that of all its equivalent wavevectors together. The modes nearest Γ also stand for the longer waves that the mesh misses, so their shares, and those of the lowest frequencies, depend on the mesh.", "Tunnelling between branches is in the conductivity, and is left out of the shares of the heat and of the medians.", "An element's sites are numbered in the order in which the structure lists them.", "Wavevectors q are in the reciprocal axes of the conventional cell.", "The values leave out spin–orbit coupling.", "The remaining notes are on the crystal's structure and ground state.", "r²SCAN+rVV10 puts Cu's and Ag's filled d levels too high, so such a compound's gap is typically 0.6 to 1.1 eV too narrow, and can close."], "caution": "Some of these results are doubtful; see the notes after them.", "values": {"conductivity_W_per_m_K": 0.66, "conductivity_by_axis_W_per_m_K": {"a": 0.61, "b": 0.61, "c": 0.77}, "isotopically_pure_conductivity_W_per_m_K": 0.67, "conductivity_in_100_nm_grains_W_per_m_K": 0.58, "conductivity_by_axis_within_one_100_nm_grain_W_per_m_K": {"a": 0.53, "b": 0.53, "c": 0.67}, "frequency_below_which_heat_is_carried_in_100_nm_grains_cm-1": {"50%": 33, "90%": 86}, "percent_of_heat_by_the_lowest_three_branches_in_100_nm_grains": 62, "lattice_thermal_diffusivity_mm2_per_s": 0.43, "isochoric_heat_capacity_MJ_per_m3_K": 1.55, "heat_carriers": {"median_free_path_nm": 13, "median_speed_km_per_s": 1.9, "median_lifetime_ps": 6.9, "percent_of_heat_capacity_that_carries_half_the_heat": 0.62}, "frequency_below_which_heat_is_carried_cm-1": {"50%": 30, "90%": 75}, "percent_of_heat_by_frequency_cm-1": {"0 to 20": 30, "20 to 40": 36, "40 to 60": 20, "60 to 80": 4, "80 to 100": 4, "100 to 120": 2, "over 120": 3}, "percent_of_heat_by_branch": {"1": 22, "2": 33, "3": 12, "4": 8, "5": 3, "6": 4, "7 to 72": 18}, "modes_that_carry_the_most_heat": [{"branch": 2, "at": "q = (1/5, 0, 1/11)", "equivalent_wavevectors": 12, "frequency_cm-1": 19, "speed_km_per_s": 2.0, "lifetime_ps": 17, "percent_of_heat": 7.0}, {"branch": 1, "at": "q = (1/5, 0, 0)", "equivalent_wavevectors": 6, "frequency_cm-1": 15, "speed_km_per_s": 2.1, "lifetime_ps": 22, "percent_of_heat": 5.9}, {"branch": 2, "at": "q = (1/5, 0, 0)", "equivalent_wavevectors": 6, "frequency_cm-1": 16, "speed_km_per_s": 2.0, "lifetime_ps": 22, "percent_of_heat": 5.7}, {"branch": 3, "at": "q = (1/5, 0, 0)", "equivalent_wavevectors": 6, "frequency_cm-1": 26, "speed_km_per_s": 3.0, "lifetime_ps": 9.9, "percent_of_heat": 5.3}, {"branch": 1, "at": "q = (1/5, 0, 1/11)", "equivalent_wavevectors": 12, "frequency_cm-1": 16, "speed_km_per_s": 1.8, "lifetime_ps": 10, "percent_of_heat": 3.4}, {"branch": 4, "at": "q = (1/5, 0, 2/11)", "equivalent_wavevectors": 12, "frequency_cm-1": 46, "speed_km_per_s": 3.1, "lifetime_ps": 4.5, "percent_of_heat": 3.2}, {"branch": 2, "at": "q = (1/5, 0, 2/11)", "equivalent_wavevectors": 12, "frequency_cm-1": 25, "speed_km_per_s": 1.9, "lifetime_ps": 11, "percent_of_heat": 3.1}, {"branch": 2, "at": "q = (0, 0, 1/11)", "equivalent_wavevectors": 2, "frequency_cm-1": 11, "speed_km_per_s": 2.1, "lifetime_ps": 52, "percent_of_heat": 3.0}], "heat_capacity_weighted_anharmonic_linewidth_percent_of_frequency": 4.9, "that_linewidth_without_four_phonon_scattering_percent": 2.6, "cubic_forces_at_classical_thermal_displacements_percent_of_harmonic": 27, "four_phonon_percent_of_heat_carrying_phonons_scattering": 13, "tunnelling_percent_of_conductivity": 30}, "structure": {"cell": {"a": 10.839, "c": 6.26}, "sites": [["Ag", "2a", 0, 0, 0], ["La", "6c", 0.1347, 0.3576, 0.4409], ["Sn", "2b", "1/3", "2/3", 0.8586], ["Se", "2b", "1/3", "2/3", 0.2558], ["Se", "6c", 0.0886, 0.5734, 0.6914], ["Se", "6c", 0.1037, 0.2691, 0.9628]], "relaxed_in": "r²SCAN+rVV10", "starting_structure": "a calculated one from the Materials Project"}, "ground_state": {"method": "r²SCAN+rVV10", "program": "dft", "energy_above_hull_meV_per_atom": 0, "magnetic_order": "none"}, "notes_on_the_results": {"notes": ["The conductivity would be 16% higher without four-phonon scattering, and unchanged in the relaxation-time approximation.", "Our own correction for the longest sound waves, which phono3py's mesh samples poorly, gives 11% of the conductivity.", "The grains' walls are taken to scatter every phonon. The conductivity in grains includes 0.20 W/(m K) of tunnelling, which was calculated again with the walls' scattering added to the modes' widths. The values by axis within one grain include tunnelling.", "Tunnelling isn't calculated again for the mean values without four-phonon scattering and with one isotope of each element, but is held at 0.20 W/(m K).", "By the fitted force constants, the lowest optical mode at Γ is 31 cm⁻¹, moving the atoms mostly along c, with 81% of its kinetic energy on Ag and 10% on La; and the lowest mode of the waves that double the cell, at M, is 27 cm⁻¹, moving the atoms mostly along c, with 82% of its kinetic energy on Ag and 12% on Se (10% on Se3). Under 40 cm⁻¹ the fit can be off by tens of cm⁻¹, and can hide a weak instability. A mode can be low because its atoms are heavy, so these shares needn't show which atom is held most loosely.", "At 600 K its phonons are strongly damped. Heat then also shifts their frequencies, which is left out, and can change the value by a third or more.", "A separate calculation of its harmonic spectrum, by frozen waves, found no imaginary mode at its own wavevectors."]}, "run_times": {"this_property": ["Drawing of randomly displaced supercells: 2 s on 4 vCPUs (AMD EPYC).", "r²SCAN+rVV10 single point, 62 runs: from 19 s (72 atoms, 3 k-points) to 93 s (120 atoms, 2×2×2 k-mesh) on 16 vCPUs (AMD EPYC), summing to 40 min.", "r²SCAN DFPT permittivity and Born charges with their ground state (24 atoms, 45 k-points, further k-points of its own for the field's response): 2.8 min on 16 vCPUs (AMD EPYC).", "phono3py and FourPhonon, phonon Boltzmann transport with three-phonon scattering and randomly sampled four-phonon processes, after a fit of force constants to given forces (24 atoms, 275 three-phonon q-points): 6.8 min on 16 vCPUs (AMD EPYC).", "Together these used 13 vCPU-hours."]}}